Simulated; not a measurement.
{"formula": "Cs2PaPuS4", "space_group": "P2/m", "property": "Bader charges", "method": {"name": "r²SCAN+rVV10, with Bader's analysis of the density", "program": "our DFT code", "known_error": "In our tests on over 100 crystals, our DFT code's and VASP's mean charges of an element differed by 0.01 e in the median, and by about 0.3 e at most, in perchlorates, where our DFT code's match a calculation with all the electrons."}, "notes": ["A Bader charge is not an oxidation state: in a salt it's usually smaller, and in an alloy it also counts how the atoms share the space.", "Our own script averages the atoms' charges, and gives any maximum of the density on a bond between two like atoms of a non-metal or metalloid to those atoms.", "Electrons between the atoms, as in an electride, count as an atom's unless the density has a maximum there.", "The values leave out spin–orbit coupling.", "The remaining notes are on the crystal's structure and ground state.", "Few compounds of Pa have been made, so a missing competing phase is likelier than usual.", "A partly filled 5f shell has several states in r²SCAN, and a calculation can end in one that is up to 0.1 eV per atom above the lowest, with another gap and another ranking of the magnetic orders.", "The ground state's moments on protactinium and plutonium are the spins alone, without the orbital moments that spin–orbit coupling brings. The real moments on protactinium and plutonium, and their order, may be quite different, or they may vanish.", "r²SCAN puts the filled 5f levels of protactinium and plutonium too high and the empty ones too low, which can close a gap, and then makes its magnetic order unreliable.", "r²SCAN+rVV10 can give a metal moments that are too large, or that the real one lacks, and can choose the wrong order."], "caution": "The crystal's structure or ground state is in some doubt; see the notes after the results.", "structure": {"cell": {"a": 7.169, "b": 4.078, "c": 8.398, "beta": 106.05}, "sites": [["Cs", "1a", 0, 0, 0], ["Cs", "1e", 0.5, 0.5, 0], ["Pa", "1f", 0, 0.5, 0.5], ["Pu", "1g", 0.5, 0, 0.5], ["S", "2m", 0.2219, 0, 0.6866], ["S", "2n", 0.26, 0.5, 0.3143]], "relaxed_in": "r²SCAN+rVV10", "starting_structure": "a calculated one from the Alexandria database"}, "values": {"mean_charges_e": {"Cs": 0.76, "Pa": 2.13, "Pu": 1.65, "S": -1.32}, "mean_basin_volumes_Å3": {"Cs": 35.5, "Pa": 20.9, "Pu": 21.8, "S": 30.6}}, "ground_state": {"method": "r²SCAN+rVV10", "program": "our DFT code", "energy_above_hull_meV_per_atom": 9, "magnetic_order": "ferromagnetic", "kind_of_order_is_decided_in_this_method": false}, "notes_on_the_results": {"notes": ["The remaining notes are on the crystal's structure and ground state.", "The magnetic order is undecided, since the lowest states are too close to rank with confidence.", "The magnetic order is in doubt, since the runs that ranked the orders may have filled the orbitals differently."]}, "run_times": {"this_property": ["Our DFT code, r²SCAN+rVV10 single point with Bader charges (8 atoms, 360 k-points, spin-polarised): 3.5 min on 16 vCPUs (Intel Xeon)."]}}